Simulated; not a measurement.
{"formula": "SrYIn2", "space_group": "P4/mmm", "property": "relaxed structure and formation energy", "method": {"name": "r²SCAN", "program": "dft", "known_error": "On alloys and other crystals with few anions or none in our tests, it missed measured formation enthalpies by 0.05 eV per atom and volumes by 1.5% on average. Its competing phases and elements may have used any of our builds. Put on one zero, their energies agreed within 0.13 meV per atom in nine of ten, but about one magnetic run in fifty ended in another state."}, "notes": ["The hull is built from a list of measured and predicted phases of these elements, in the same method. Most of those were relaxed by a learned potential and then loosely by DFT, which in a few left the potential's cell as it was.", "In our tests the cohesive energies of 22 transition metals missed by 0.4 eV per atom on average, and a compound carries its elements' errors in proportion.", "The states at the Fermi level are averaged over about 0.1 eV.", "The formation energy is relative to fcc Sr (ferromagnetic in r²SCAN, unlike the real metal; the moments lower that metal by about 8 meV per Sr atom), hcp Y (ferromagnetic in r²SCAN, unlike the real metal; the moments lower that metal by about 40 meV per Y atom) and tetragonal In."], "caution": "Some of these results are doubtful; see the notes after them.", "values": {"formation_energy_eV_per_atom": -0.519, "energy_above_hull_meV_per_atom": 73, "cohesive_energy_eV_per_atom": 3.2, "band_gap_eV": 0.0, "states_at_fermi_level_per_eV_per_atom": 0.55, "unenhanced_sommerfeld_coefficient_mJ_per_K2_per_mol_of_atoms": 1.29, "density_g_per_cm3": 5.73, "volume_Å3_per_atom": 29.42, "magnetic_order": "none", "dimensions_of_bonding": 3, "is_polar": false, "nearest_neighbours_Å": {"Sr–In": 3.37, "Y–In": 3.37}, "neighbours": {"Y": "8 In at 3.37 Å, 2 Y at 3.81 Å and 4 Sr at 3.93 Å", "Sr": "8 In at 3.37 Å, 2 Sr at 3.81 Å and 4 Y at 3.93 Å", "In": "4 Y at 3.37 Å and 4 Sr at 3.37 Å"}, "shortest_distances_of_other_pairs_Å": {"In–In": 3.81}, "lowest_mixture_of_other_formulas": [{"formula": "SrIn", "space_group": "Fdd2", "share_of_atoms": 0.5, "formation_energy_eV_per_atom": -0.564, "structure_is_from": "the Materials Project"}, {"formula": "YIn", "space_group": "Cmcm", "share_of_atoms": 0.5, "formation_energy_eV_per_atom": -0.621, "structure_is_by_analogy": true}], "energy_above_that_mixture_meV_per_atom": 73}, "structure": {"cell": {"a": 5.561, "c": 3.806}, "sites": [["Y", "1a", 0, 0, 0], ["Sr", "1c", 0.5, 0.5, 0], ["In", "2e", 0, 0.5, 0.5]], "relaxed_in": "r²SCAN", "before_relaxation": {"source": "a guess, made by putting other elements into a known structure and scaling its cell", "space_group": "P4/mmm", "cell": {"a": 5.195, "c": 4.413}, "sites": [["Y", "1a", 0, 0, 0], ["Sr", "1c", 0.5, 0.5, 0], ["In", "2e", 0, 0.5, 0.5]]}}, "notes_on_the_results": {"notes": ["DFT reaches this structure both by itself and after a learned potential has taken the relaxation's first steps. No distortion of lower symmetry was looked for, except any that an order of spins or orbitals brings, so the crystal may be unstable against one.", "The crystal's relaxation moved far from the starting structure.", "Another structure of this formula, one from Alexandria in space group P4/mmm too but with its atoms arranged differently, lies 55 meV per atom below the crystal. That structure has a formation energy of −0.574 eV per atom and 29.7 Å³ per atom, and is listed with 4 atoms in its primitive cell. On its own mesh of k-points, that structure's gap is zero in r²SCAN.", "The YIn in the mixture lies 17 meV per atom below a measured form, which is in space group Pm-3m (COD 1539397).", "No lower state came from starting with parallel or opposed spins."]}, "run_times": {"relaxation_and_ground_state": ["The learned potential PET-MAD, first guess at the structure, which DFT may not use (4 atoms): 11 s on 4 vCPUs (Intel Xeon).", "r²SCAN single point, 11 runs: from 6 s (4 atoms, 72 k-points, spin-polarised) to 14 s (8 atoms, 160 k-points, spin-polarised, light settings) on 4 vCPUs (AMD EPYC), summing to 89 s.", "r²SCAN relaxation, 3 runs (4 atoms): from 7 s (175 k-points, 4 steps) to 11 s (128 k-points, 7 steps) on 4 vCPUs (AMD EPYC), summing to 28 s.", "r²SCAN relaxation (4 atoms, 1,764 k-points, 4 steps): 8 s on 16 vCPUs (AMD EPYC).", "r²SCAN single point with band energies (4 atoms, 350 k-points, bands at 194 k-points): 8 s on 4 vCPUs (AMD EPYC).", "Together these used 11 vCPU-minutes."]}}